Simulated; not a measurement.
{"formula": "RhSn4", "space_group": "P3_121", "property": "plasma frequency and Fermi velocity", "method": {"name": "r²SCAN", "program": "The DFT code and BoltzTraP2 26.3.1", "known_error": "In our tests on 28 metals, its plasma frequencies missed the measured ones by 13% in the median and were mostly too high, most of all in the magnets Fe and FeSn, at 1.7 and 2.6 times the measured."}, "notes": ["BoltzTraP2 interpolated the bands from 511 irreducible k-points. The sums over the Fermi surface are at 300 K, without spin–orbit coupling. The plasma frequency is Drude's, unscreened. All electrons are taken to have one mean free path λ, which isn't calculated. Correlations that make electrons heavier are left out.", "The remaining notes are on the crystal's structure and ground state.", "r²SCAN puts grey tin, the reference for Sn, about 0.1 eV per atom too far below white tin, the metal (against the real difference in Mehl et al., arXiv:2010.07168). So a metal's formation energy can be about 0.1 eV too high for each Sn atom, as our fit to measured intermetallics also finds, with a wide scatter. That changes its energy above the hull only where elemental Sn is a competing phase."], "structure": {"cell": {"a": 6.833, "c": 8.653}, "sites": [["Rh", "3a", 0.3113, 0, "1/3"], ["Sn", "3b", 0.0828, 0, "5/6"], ["Sn", "3b", 0.627, 0, "5/6"], ["Sn", "6c", 0.2371, 0.497, 0.9322]], "relaxed_in": "r²SCAN", "starting_structure": "a calculated one from the Materials Cloud three-dimensional crystals database, as copied in the data set Massive Atomic Diversity"}, "values": {"plasma_frequency_eV": 2.27, "rms_fermi_velocity_1e5_m_per_s": 3.55, "resistivity_times_mean_free_path_1e-16_ohm_m2": 37.4, "lowest_plasma_frequency_eV": 1.93, "highest_plasma_frequency_eV": 2.82, "resistivity_times_mean_free_path_along_best_axis_1e-16_ohm_m2": 25.5, "resistivity_times_mean_free_path_along_worst_axis_1e-16_ohm_m2": 48.8}, "ground_state": {"method": "r²SCAN", "program": "dft", "energy_above_hull_meV_per_atom": 25, "magnetic_order": "none"}, "notes_on_the_results": {"notes": ["The plasma frequency is 1.93 eV in the ab plane and 2.82 along c, with a root mean square of 2.27.", "The resistivity times λ is 48.8 × 10⁻¹⁶ Ω m² in the ab plane and 25.5 along c, with a harmonic mean of 37.4."]}, "run_times": {"this_property": ["r²SCAN single point with band energies, 7 runs (15 atoms, 144 k-points): from 23 s (bands at 38 k-points) to 2.9 min (bands at 511 k-points) on 16 vCPUs, summing to 11 min.", "BoltzTraP2, band interpolation and Boltzmann transport, 4 runs (15 atoms, 7 bands): from 4 s (38 irreducible k-points) to 6 s (511 irreducible k-points) on 4 vCPUs (AMD EPYC), summing to 18 s.", "Together these used 2.9 vCPU-hours."]}}